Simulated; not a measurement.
{"formula": "Mg2Pt3O8", "space_group": "C2/m", "property": "infrared spectrum", "method": {"name": "r²SCAN, from the harmonic vibrations at Γ and the Born charges", "program": "dft", "known_error": "In our tests of r²SCAN on 200 measured infrared and Raman lines of 41 crystals, half of the frequencies were within 1.6% and nine in ten within 7%, soft ones worst, but no intensity was compared with a measurement."}, "notes": ["By symmetry, the optical modes are 10Ag + 8Bg, seen in Raman spectra alone; and 7Au + 11Bu, seen in infrared spectra alone.", "Only a few kinds of bond are examined in naming a mode's motion, so it may also stretch others.", "The lines are at their harmonic, transverse frequencies. Stability away from Γ wasn't calculated. Intensities are areas, averaged over directions and for a mole of the formula as it's written. A relative one has the largest as 100, and is null where symmetry forbids the line. Brackets give the direction of the field that is absorbed. Only the main shares of the kinetic energy are given.", "The values leave out spin–orbit coupling.", "The remaining notes are on the crystal's structure and ground state.", "In our tests on compounds of Rh, Ir, Pd, Pt or Au with oxygen or a halogen, the gap in r²SCAN was typically 30 to 50% narrower than HSE06's, which may itself be too wide."], "caution": "Some of these results are doubtful; see the notes after them.", "values": {"infrared_active_lines": 18, "strongest_line_cm-1": 512, "its_intensity_km_per_mol": 1346, "total_intensity_km_per_mol": 6815, "highest_polar_longitudinal_frequency_cm-1": 722, "lines": [{"frequency_cm-1": 149, "symmetry": "Bu (⊥ b)", "relative_intensity": 0, "raman_active": false, "kinetic_energy": "Pt 80%, O 19%"}, {"frequency_cm-1": 153, "symmetry": "Bg", "relative_intensity": null, "raman_active": true, "kinetic_energy": "Pt 89%"}, {"frequency_cm-1": 180, "symmetry": "Au (∥ b)", "relative_intensity": 0, "raman_active": false, "kinetic_energy": "Pt 83%"}, {"frequency_cm-1": 192, "symmetry": "Bg", "relative_intensity": null, "raman_active": true, "kinetic_energy": "Pt 88%"}, {"frequency_cm-1": 213, "symmetry": "Ag", "relative_intensity": null, "raman_active": true, "kinetic_energy": "Mg 58%, O 37%"}, {"frequency_cm-1": 220, "symmetry": "Bu (⊥ b)", "relative_intensity": 6, "raman_active": false, "kinetic_energy": "Pt 56%, Mg 31%"}, {"frequency_cm-1": 246, "symmetry": "Au (∥ b)", "relative_intensity": 10, "raman_active": false, "kinetic_energy": "Mg 71%, Pt 17%"}, {"frequency_cm-1": 259, "symmetry": "Bu (⊥ b)", "relative_intensity": 29, "raman_active": false, "kinetic_energy": "Mg 51%, O 41%"}, {"frequency_cm-1": 269, "symmetry": "Ag", "relative_intensity": null, "raman_active": true, "kinetic_energy": "Pt 68%, Mg 19%"}, {"frequency_cm-1": 280, "symmetry": "Ag", "relative_intensity": null, "raman_active": true, "kinetic_energy": "O 51%, Mg 43%"}, {"frequency_cm-1": 304, "symmetry": "Bg", "relative_intensity": null, "raman_active": true, "kinetic_energy": "O 59%, Mg 37%", "motion": "stretches Mg–O"}, {"frequency_cm-1": 314, "symmetry": "Bu (⊥ b)", "relative_intensity": 2, "raman_active": false, "kinetic_energy": "Pt 44%, Mg 44%"}, {"frequency_cm-1": 326, "symmetry": "Bu (⊥ b)", "relative_intensity": 14, "raman_active": false, "kinetic_energy": "Mg 45%, O 38%, Pt 17%"}, {"frequency_cm-1": 344, "symmetry": "Bg", "relative_intensity": null, "raman_active": true, "kinetic_energy": "Mg 58%, O 39%", "motion": "stretches Mg–O"}, {"frequency_cm-1": 344, "symmetry": "Ag", "relative_intensity": null, "raman_active": true, "kinetic_energy": "Mg 71%"}, {"frequency_cm-1": 378, "symmetry": "Au (∥ b)", "relative_intensity": 1, "raman_active": false, "kinetic_energy": "O 88%", "motion": "stretches Mg–O"}, {"frequency_cm-1": 413, "symmetry": "Ag", "relative_intensity": null, "raman_active": true, "kinetic_energy": "O 97%", "motion": "stretches Mg–O"}, {"frequency_cm-1": 454, "symmetry": "Bu (⊥ b)", "relative_intensity": 12, "raman_active": false, "kinetic_energy": "O 92%", "motion": "stretches Mg–O"}, {"frequency_cm-1": 505, "symmetry": "Bg", "relative_intensity": null, "raman_active": true, "kinetic_energy": "O 94%", "motion": "stretches Pt–O"}, {"frequency_cm-1": 512, "symmetry": "Bu (⊥ b)", "relative_intensity": 100, "raman_active": false, "kinetic_energy": "O 89%", "motion": "stretches Pt–O"}, {"frequency_cm-1": 519, "symmetry": "Ag", "relative_intensity": null, "raman_active": true, "kinetic_energy": "O 97%", "motion": "stretches Pt–O"}, {"frequency_cm-1": 533, "symmetry": "Bg", "relative_intensity": null, "raman_active": true, "kinetic_energy": "O 94%", "motion": "stretches Pt–O"}, {"frequency_cm-1": 533, "symmetry": "Au (∥ b)", "relative_intensity": 30, "raman_active": false, "kinetic_energy": "O 89%", "motion": "stretches Pt–O"}, {"frequency_cm-1": 545, "symmetry": "Bu (⊥ b)", "relative_intensity": 42, "raman_active": false, "kinetic_energy": "O 88%", "motion": "stretches Pt–O"}, {"frequency_cm-1": 548, "symmetry": "Ag", "relative_intensity": null, "raman_active": true, "kinetic_energy": "O 99%", "motion": "stretches Pt–O"}, {"frequency_cm-1": 550, "symmetry": "Bu (⊥ b)", "relative_intensity": 6, "raman_active": false, "kinetic_energy": "O 95%", "motion": "stretches Pt–O"}, {"frequency_cm-1": 568, "symmetry": "Au (∥ b)", "relative_intensity": 90, "raman_active": false, "kinetic_energy": "O 92%", "motion": "stretches Pt–O"}, {"frequency_cm-1": 581, "symmetry": "Bg", "relative_intensity": null, "raman_active": true, "kinetic_energy": "O 97%", "motion": "stretches Pt–O"}, {"frequency_cm-1": 586, "symmetry": "Bu (⊥ b)", "relative_intensity": 62, "raman_active": false, "kinetic_energy": "O 89%", "motion": "stretches Pt–O"}, {"frequency_cm-1": 589, "symmetry": "Au (∥ b)", "relative_intensity": 36, "raman_active": false, "kinetic_energy": "O 95%", "motion": "stretches Pt–O"}, {"frequency_cm-1": 593, "symmetry": "Bg", "relative_intensity": null, "raman_active": true, "kinetic_energy": "O 97%", "motion": "stretches Pt–O"}, {"frequency_cm-1": 610, "symmetry": "Ag", "relative_intensity": null, "raman_active": true, "kinetic_energy": "O 99%", "motion": "stretches Pt–O"}, {"frequency_cm-1": 614, "symmetry": "Au (∥ b)", "relative_intensity": 19, "raman_active": false, "kinetic_energy": "O 98%", "motion": "stretches Pt–O"}, {"frequency_cm-1": 628, "symmetry": "Ag", "relative_intensity": null, "raman_active": true, "kinetic_energy": "O 99%", "motion": "stretches Pt–O and Mg–O"}, {"frequency_cm-1": 672, "symmetry": "Bu (⊥ b)", "relative_intensity": 48, "raman_active": false, "kinetic_energy": "O 90%", "motion": "stretches Pt–O and Mg–O"}, {"frequency_cm-1": 694, "symmetry": "Ag", "relative_intensity": null, "raman_active": true, "kinetic_energy": "O 94%", "motion": "stretches Pt–O and Mg–O"}]}, "structure": {"cell": {"a": 9.634, "b": 6.03, "c": 5.297, "beta": 100.75}, "sites": [["Mg", "4i", 0.2976, 0, 0.9202], ["Pt", "2a", 0, 0, 0], ["Pt", "4h", 0, 0.2516, 0.5], ["O", "4i", 0.1046, 0, 0.3645], ["O", "4i", 0.3961, 0, 0.6274], ["O", "8j", 0.1224, 0.2276, 0.8574]], "relaxed_in": "r²SCAN", "starting_structure": "a calculated one from the Alexandria database"}, "ground_state": {"method": "r²SCAN", "program": "dft", "energy_above_hull_meV_per_atom": 35, "magnetic_order": "none"}, "notes_on_the_results": {"notes": ["The second strongest line, at 568 cm⁻¹, is 90% as strong as the strongest, so a small error could make them change places.", "The Born charges, as means over directions and each element's atoms, are 2.33 for Mg, 2.98 for Pt and −1.70 for O. A line's dipole needn't follow from the mean Born charges, since their principal values run from 1.08 to 4.73 for Pt and from −2.49 to −0.64 for O.", "The remaining notes are on the crystal's structure and ground state.", "Another structure of this formula, one built by analogy with a form of Ca₂Pt₃O₈, in space group R-3m, lies 8 meV per atom below the crystal."]}, "run_times": {"this_property": ["r²SCAN DFPT Γ-point phonons, permittivity and Born charges with their ground state (13 atoms, 5×5×5 k-mesh, further k-points of its own for the field's response): 51 s on 16 vCPUs (AMD EPYC)."]}}